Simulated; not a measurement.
{"formula": "SrMgSnSe4", "space_group": "Fdd2", "property": "relaxed structure and ground state", "method": {"name": "r²SCAN+rVV10", "program": "dft", "spin_orbit_shift_from": {"band gap": "r²SCAN+rVV10+SOC", "formation energy": "r²SCAN+rVV10+SOC"}, "in_general": "The crystal is relaxed with density functional theory in a plane-wave PAW code, using r²SCAN+rVV10, with spin. That is r²SCAN, a meta-GGA functional, with the nonlocal rVV10 term for dispersion forces. DFT starts from a learned potential's guess (PET-MAD or PET-OMat) where that lies near the starting structure, and from the starting structure too where the guess goes far. A few collinear magnetic orders are tried wherever a moment survives, and the relaxation keeps the starting symmetry unless such an order lowers it. All this is at 0 K, for perfectly ordered crystals, without zero-point energy, spin–orbit coupling or a Hubbard U."}, "structure": {"cell": {"a": 21.787, "b": 21.918, "c": 13.425}, "sites": [["Sr", "8a", 0, 0, 0], ["Sr", "8a", 0, 0, 0.496], ["Sr", "16b", 0.0018, 0.2473, 0.9976], ["Mg", "16b", 0.0732, 0.3745, 0.283], ["Mg", "16b", 0.1126, 0.3764, 0.7501], ["Sn", "16b", 0.0693, 0.1252, 0.2067], ["Sn", "16b", 0.1151, 0.1246, 0.7473], ["Se", "16b", 0.0319, 0.1232, 0.8767], ["Se", "16b", 0.0328, 0.3758, 0.6137], ["Se", "16b", 0.037, 0.3743, 0.1026], ["Se", "16b", 0.0389, 0.1268, 0.3875], ["Se", "16b", 0.1231, 0.2147, 0.6286], ["Se", "16b", 0.1236, 0.0365, 0.6249], ["Se", "16b", 0.124, 0.0348, 0.1288], ["Se", "16b", 0.1241, 0.2146, 0.1257]], "relaxed_in": "r²SCAN+rVV10", "starting_structure": "a measured one from the Crystallography Open Database", "before_relaxation": {"space_group": "Fdd2", "cell": {"a": 21.76, "b": 21.858, "c": 13.406}, "sites": [["Sr", "8a", 0, 0, 0], ["Sr", "8a", 0, 0, 0.4958], ["Sr", "16b", 0.002, 0.2473, 0.9963], ["Mg", "16b", 0.0738, 0.3746, 0.2809], ["Mg", "16b", 0.1118, 0.3765, 0.7493], ["Sn", "16b", 0.0693, 0.1251, 0.2063], ["Sn", "16b", 0.1148, 0.1246, 0.7467], ["Se", "16b", 0.0317, 0.1232, 0.875], ["Se", "16b", 0.0323, 0.3758, 0.614], ["Se", "16b", 0.0377, 0.3743, 0.1014], ["Se", "16b", 0.0395, 0.1267, 0.3861], ["Se", "16b", 0.1225, 0.2146, 0.6289], ["Se", "16b", 0.1234, 0.037, 0.6249], ["Se", "16b", 0.1241, 0.0352, 0.1288], ["Se", "16b", 0.1236, 0.2144, 0.1262]]}}, "values": {"volume_Å3_per_atom": 28.62, "density_g_per_cm3": 4.53, "formation_energy_eV_per_atom": -1.289, "cohesive_energy_eV_per_atom": 3.86, "band_gap_eV": 2.4, "least_direct_gap_eV": 2.4, "formation_energy_with_spin_orbit_eV_per_atom": -1.287, "band_gap_with_spin_orbit_eV": 2.31, "magnetic_order": "none"}, "measured": ["Measured at an unlisted temperature: a = 21.760 Å, b = 21.858 Å and c = 13.406 Å (Assoud et al., Chemistry of Materials, 2004; COD 4000405). The relaxed volume is 0.5% larger. In the measured cell, the relaxed fractional coordinates put every atom within 0.03 Å of its measured place."], "notes_on_the_results": {"notes": ["Relaxed SrMgSnSe₄: space group Fdd2, 56 atoms in the primitive cell, 28.62 Å³ per atom, 4.53 g/cm³", "Neighbours: Sr1, Sr2 and Sr3 have 8 Se at 3.20 to 3.34 Å. Mg1 and Mg2 have 4 Se at 2.53 to 2.62 Å [MgSe₄, with angles of 97 to 127°]. Sn1 and Sn2 have 4 Se at 2.51 to 2.56 Å [SnSe₄, with angles of 100 to 122°]. Se1, Se2, Se3, Se4, Se5, Se6, Se7 and Se8 have 1 Sn at 2.51 to 2.56 Å, 1 Mg at 2.53 to 2.62 Å and 2 Sr at 3.20 to 3.34 Å. The shortest Mg–Sn distance is 3.31 Å.", "Formation energy: −1.289 eV per atom, from fcc Sr (space group Fm-3m, ferromagnetic in r²SCAN+rVV10, unlike the real metal; the moments lower it by about 8 meV per atom), hcp Mg (space group P6_3/mmc), grey Sn (space group Fd-3m) and trigonal Se (space group P3_121).", "Magnetism: no moments survive from a start with parallel spins.", "Band gap (r²SCAN+rVV10): 2.40 eV, direct, at Γ.", "Band gap in r²SCAN+rVV10, with spin–orbit coupling: 2.31 eV, against 2.40 eV without it. With it the gap is direct, or nearly so.", "In r²SCAN+rVV10 the coupling raises the formation energy by 0.002 eV per atom, to −1.287."]}, "run_times": {"this_calculation": ["The learned potential PET-MAD, first guess at the structure, which DFT may not use (56 atoms): 12 s on 4 vCPUs (Intel Xeon).", "r²SCAN+rVV10 single point, 2 runs (56 atoms): 51 s (3×3×3 k-mesh) and 2.1 min (9 k-points, spin-polarised) on 16 vCPUs.", "r²SCAN+rVV10 single point (56 atoms, 4 k-points): 36 s on 4 vCPUs (AMD EPYC).", "r²SCAN+rVV10 relaxation (56 atoms, 9 k-points, 5 steps): 62 s on 16 vCPUs (AMD EPYC).", "r²SCAN+rVV10 single point with band energies, 2 runs (56 atoms, 2×2×2 k-mesh): 40 s (bands at 12 k-points) and 66 s (bands at 14 k-points) on 16 vCPUs (AMD EPYC).", "r²SCAN+rVV10+SOC single point with band energies (56 atoms, 4 k-points, bands at 9 k-points): 3.0 min on 16 vCPUs (AMD EPYC).", "Together these used 2.4 vCPU-hours."]}}